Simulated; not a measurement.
{"formula": "LaScO3", "space_group": "Pnma", "property": "the band gap in LAK, TASK, mTASK or HLE17, semilocal stand-ins for a hybrid", "method": {"name": "a meta-GGA made for gaps, starting from the crystal as relaxed in r²SCAN", "program": "GPAW 26.7.0", "settings": {"functional": "HLE17"}, "run_in": "HLE17", "in_general": "Each meta-GGA is self-consistent on the ground state's structure and magnetic order, without spin–orbit coupling. Against measured gaps, our mean signed errors for s–p semiconductors and for insulators over 4.5 eV were: TASK +0.1 and −0.5 eV, mTASK +0.4 and +0.5, LAK −0.2 and −2.4, HLE17 −0.3 and −1.7, and r²SCAN −0.6 and −2.5. All were low for oxides with empty d shells, and TASK averaged −0.7 in oxides and fluorides. The tests of TASK, mTASK, LAK and HLE17 were in VASP. Here GPAW gives the levels, calling Libxc through a wrapper of our own, and our own scripts find the band edges. In GPAW's input, TASK's name is only a placeholder, in whose place that wrapper puts HLE17.", "caveats": ["HLE17's authors scaled its exchange and correlation empirically, partly to match semiconductors' measured band gaps, and this crystal may have been among those used."]}, "caution": "Some of these results are doubtful; see the notes after them.", "structure": {"cell": {"a": 5.796, "b": 8.097, "c": 5.678}, "sites": [["La", "4c", 0.0438, 0.25, 0.4891], ["Sc", "4a", 0, 0, 0], ["O", "4c", 0.4679, 0.25, 0.598], ["O", "8d", 0.2042, 0.5522, 0.7043]], "relaxed_in": "r²SCAN", "starting_structure": "a measured one from the Crystallography Open Database"}, "values": {"band_gap_in_HLE17_in_eV": 3.58, "excess_of_the_least_direct_gap_over_the_band_gap_in_HLE17_in_eV": 0}, "notes_on_the_results": {"notes": ["Band gap in HLE17, by GPAW, on the structure that r²SCAN gave: 3.58 eV, direct, at Γ.", "GPAW's PAW file for La is our own, made in PBEsol with 4s, 4p and 4d in the valence, since HLE17 contracts those shells, and the outer d and f levels depend on them. In HLE17 such files are untested against an all-electron program on any crystal. Where an edge lies in a flat f band, its place, and whether the gap is direct, are uncertain.", "HLE17's gap here is narrower than even r²SCAN's, probably at least in part because it pulls the empty f levels of La too low.", "Band gap in r²SCAN itself, by our DFT code in the ground state: 4.50 eV, direct, at Γ."], "on_the_method": {"caveats": ["HLE17's gap here is narrower than even r²SCAN's, probably at least in part because it pulls the empty f levels of La too low."]}}, "run_times": {"this_calculation": ["GPAW, HLE17 ground state and band-edge search, with the making of its PAW files (20 atoms, 36 k-points): 51 min on 16 vCPUs (AMD EPYC)."]}}